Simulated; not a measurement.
{"formula": "TaNbMo2", "space_group": "Fm-3m", "property": "Bader charges", "method": {"name": "r²SCAN, with Bader's analysis of the density", "program": "our DFT code", "known_error": "In our tests on over 100 crystals, our DFT code's and VASP's mean charges of an element differed by 0.01 e in the median, and by about 0.3 e at most, in perchlorates, where our DFT code's match a calculation with all the electrons."}, "notes": ["A Bader charge is not an oxidation state: in a salt it's usually smaller, and in an alloy it also counts how the atoms share the space.", "Our own script averages the atoms' charges, and gives any maximum of the density on a bond between two like atoms of a non-metal or metalloid to those atoms.", "Electrons between the atoms, as in an electride, count as an atom's unless the density has a maximum there.", "The values leave out spin–orbit coupling."], "values": {"mean_charges_e": {"Ta": 0.47, "Nb": 0.65, "Mo": -0.56}, "mean_basin_volumes_Å3": {"Ta": 15.9, "Nb": 14.7, "Mo": 18.0}}, "structure": {"cell": {"a": 6.435}, "sites": [["Ta", "4a", 0, 0, 0], ["Nb", "4b", 0.5, 0.5, 0.5], ["Mo", "8c", 0.25, 0.25, 0.25]], "relaxed_in": "r²SCAN", "starting_structure": "a calculated one from the Alexandria database"}, "ground_state": {"method": "r²SCAN", "program": "our DFT code", "energy_above_hull_meV_per_atom": 3, "magnetic_order": "none"}, "run_times": {"this_property": ["Our DFT code, r²SCAN single point with Bader charges (4 atoms, 15×15×15 k-mesh): 20 s on 4 vCPUs (Intel Xeon)."]}}